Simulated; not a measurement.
{"formula": "FeCoIr2Be2Si2", "space_group": "P-4m2", "property": "relaxed structure and formation energy", "method": {"name": "r²SCAN", "program": "dft", "known_error": "On alloys and other crystals with few anions or none in our tests, it missed measured formation enthalpies by 0.05 eV per atom and volumes by 1.5% on average. Its competing phases and elements may have used any of our builds. Put on one zero, their energies agreed within 0.13 meV per atom in nine of ten, but about one magnetic run in fifty ended in another state."}, "notes": ["A learned potential took the relaxation's first steps, and DFT finished it. No distortion of lower symmetry was looked for, except any that an order of spins or orbitals brings, so the crystal may be unstable against one.", "The values with spin–orbit coupling rest on a further run, with no atom moved. All the others leave it out.", "The hull is built from a list of measured and predicted phases of these elements, in the same method. Most of those were relaxed by a learned potential and then loosely by DFT, which in a few left the potential's cell as it was.", "In our tests the cohesive energies of 22 transition metals missed by 0.4 eV per atom on average, and a compound carries its elements' errors in proportion.", "The states at the Fermi level are averaged over about 0.1 eV.", "A label such as Ir1 counts that element's sites, in the structure's order.", "Our list of phases has no other structure of this formula, so none was compared.", "r²SCAN puts the magnetic metals Cr, Fe and Co too low in energy beside many of their compounds, so one that has been made can seem unstable, most of all where that element is among its competing phases. In our tests, the formation energies of CoSb, Co₂P, Zr₂Co, HfCo₂, FeGe, FeSi and Cr₃Si lay about 0.1 to 0.2 eV per atom above measured ones, but those of Pt's alloys with Cr or Fe (CrPt₃, FePt, FePt₃ and Fe₃Pt) lay about as far below."], "structure": {"cell": {"a": 3.925, "c": 5.558}, "sites": [["Fe", "1a", 0, 0, 0], ["Co", "1c", 0.5, 0.5, 0.5], ["Ir", "1b", 0.5, 0.5, 0], ["Ir", "1d", 0, 0, 0.5], ["Be", "2g", 0, 0.5, 0.2441], ["Si", "2g", 0, 0.5, 0.7554]], "relaxed_in": "r²SCAN", "before_relaxation": {"source": "a calculated one from the Open Quantum Materials Database", "space_group": "P-4m2", "cell": {"a": 3.952, "c": 5.595}, "sites": [["Fe", "1a", 0, 0, 0], ["Co", "1c", 0.5, 0.5, 0.5], ["Ir", "1b", 0.5, 0.5, 0], ["Ir", "1d", 0, 0, 0.5], ["Be", "2g", 0, 0.5, 0.247], ["Si", "2g", 0, 0.5, 0.7559]]}}, "values": {"formation_energy_eV_per_atom": -0.561, "energy_above_hull_meV_per_atom": 9, "cohesive_energy_eV_per_atom": 5.63, "band_gap_eV": 0.0, "states_at_fermi_level_per_eV_per_atom": 0.17, "unenhanced_sommerfeld_coefficient_mJ_per_K2_per_mol_of_atoms": 0.41, "density_g_per_cm3": 11.12, "volume_Å3_per_atom": 10.7, "magnetic_order": "none", "formation_energy_with_spin_orbit_eV_per_atom": -0.553, "band_gap_with_spin_orbit_eV": 0.0, "states_at_fermi_level_with_spin_orbit_per_eV_per_atom": 0.17, "dimensions_of_bonding": 3, "is_polar": false, "nearest_neighbours_Å": {"Fe–Be": 2.39, "Fe–Si": 2.39, "Ir–Be": 2.39, "Ir–Si": 2.39, "Co–Si": 2.42}, "neighbours": {"Fe": "4 Be at 2.39 Å, 4 Si at 2.39 Å and 6 Ir at 2.78 Å", "Co": "4 Si at 2.42 Å, 4 Be at 2.42 Å and 6 Ir at 2.78 Å", "Ir1": "4 Be at 2.39 Å, 4 Si at 2.39 Å, 4 Fe at 2.78 Å and 2 Co at 2.78 Å", "Ir2": "4 Si at 2.42 Å, 4 Be at 2.42 Å, 4 Co at 2.78 Å and 2 Fe at 2.78 Å", "Be": "2 Fe at 2.39 Å, 4 Ir (2 at 2.39 and 2 at 2.42 Å), 2 Co at 2.42 Å and 6 Si (1 at 2.72, 4 at 2.78 and 1 at 2.84 Å)", "Si": "2 Fe at 2.39 Å, 4 Ir (2 at 2.39 and 2 at 2.42 Å), 2 Co at 2.42 Å and 6 Be (1 at 2.72, 4 at 2.78 and 1 at 2.84 Å)"}, "shortest_distances_of_other_pairs_Å": {"Be–Be": 3.88, "Si–Si": 3.89, "Fe–Fe": 3.93, "Co–Co": 3.93, "Ir–Ir": 3.93, "Fe–Co": 3.93}, "lowest_mixture_of_other_formulas": [{"formula": "Ir3Be2Si", "space_group": "P-3m1", "share_of_atoms": 0.42, "formation_energy_eV_per_atom": -0.755, "structure_is_by_analogy": true}, {"formula": "FeCoSi2", "space_group": "P2_1", "share_of_atoms": 0.26, "formation_energy_eV_per_atom": -0.397, "structure_is_from": "the Materials Project"}, {"formula": "IrBe2", "space_group": "Cmcm", "share_of_atoms": 0.12, "formation_energy_eV_per_atom": -0.612, "structure_is_from": "OQMD"}, {"formula": "Co2BeSi", "space_group": "Fm-3m", "share_of_atoms": 0.12, "formation_energy_eV_per_atom": -0.494, "structure_is_from": "the Materials Project"}, {"formula": "Fe3Si", "space_group": "Pm-3n", "share_of_atoms": 0.08, "formation_energy_eV_per_atom": -0.217, "structure_is_from": "our own calculations"}], "energy_above_that_mixture_meV_per_atom": 9}, "notes_on_the_results": {"notes": ["The formation energy is relative to ferromagnetic bcc Fe, ferromagnetic fcc Co (lower in r²SCAN than its usual form), fcc Ir, hcp Be and diamond Si.", "The Fe₃Si in the mixture lies 15 meV per atom below a measured form, which is in space group Fm-3m (COD 9015475).", "Weak moments appear on a coarse mesh of k-points, but not on the finest."]}, "run_times": {"relaxation_and_ground_state": ["The learned potential PET-OMat, first guess at the structure, which DFT may not use (8 atoms): 11 s on 4 vCPUs (AMD EPYC).", "r²SCAN single point, 19 runs: from 5 s (8 atoms, 392 k-points, light settings) to 27 s (8 atoms, 972 k-points, spin-polarised) on 4 vCPUs (AMD EPYC), summing to 4.4 min.", "r²SCAN single point, 6 runs (16 atoms, spin-polarised, light settings): from 11 s (196 k-points) to 48 s (256 k-points) on 16 vCPUs, summing to 2.3 min.", "r²SCAN relaxation, 3 runs (8 atoms, spin-polarised): from 8 s (392 k-points, 7 steps) to 18 s (490 k-points, 5 steps) on 16 vCPUs, summing to 43 s.", "r²SCAN single point, 4 runs (spin-polarised, light settings): from 77 s (8 atoms, 392 k-points) to 1.9 min (16 atoms, 196 k-points) on 4 vCPUs (AMD EPYC), summing to 6.5 min.", "r²SCAN single point with band energies (8 atoms, 490 k-points, bands at 224 k-points): 9 s on 4 vCPUs (AMD EPYC).", "r²SCAN single point with density of states (8 atoms, 216 k-points, 1,728-point k-mesh for the density of states): 8 s on 4 vCPUs (AMD EPYC).", "r²SCAN+SOC single point with density of states (8 atoms, 216 k-points, 1,728-point k-mesh for the density of states): 8 s on 16 vCPUs (AMD EPYC).", "Together these used 96 vCPU-minutes."]}}